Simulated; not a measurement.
{"step": "Al(iPr-amd)* → Al* + iPr-amd*", "abbreviations": {"iPr-amd": "N,N'-diisopropylacetamidinate, C8H17N2"}, "face": "θ-CuAl₂(101)", "about": "Part of a network of reactions for the thermal atomic layer deposition of CuAl2 on itself. The slab was cut from the crystal at rev-vdW-DF2's lattice (a = 6.044, c = 4.870 Å), and is 6.3 Å thick, with its lowest 42% of atoms held and Al and Cu outermost. In rev-vdW-DF2 its surface energy is 20% above that of the lowest face that was tried, (001), at chemical potentials midway between those of the film's equilibria with its two neighbouring solids. In rev-vdW-DF2's tests of this slab with Cl, CO and an adatom, a finer k-mesh than the energies' moved an energy of adsorption by up to 0.03 eV (2.5%), a wider cell (where the site was the same) by 0.01 eV (1.1%), and more held layers by 0.11 eV (10.4%), where the percentages are of those energies' mean size. By rev-vdW-DF2's static energies this ending would take up more Al even at the film's Al-poor limit, so a lone fragment here binds to a face that would probably be partly covered. The film is taken to be this form of the crystal, though it may grow in another, or be amorphous.", "method": "Plane-wave PAW DFT in our DFT code. rev-vdW-DF2 made the structures and vibrations, from starts that learned potentials proposed, and r²SCAN+rVV10, optB88-vdW and RPBE are single points on those structures. optB88-vdW is close kin to rev-vdW-DF2, so their agreement shows little, and RPBE has no dispersion, so it binds large fragments too weakly. A star marks what is adsorbed. Each fragment is alone in its cell on a clean face, where a film that grows is crowded and rough. Energies are electronic, with no zero-point energy unless they say so. The slab is Al64Cu32, with its lowest 40 atoms held, in a cell of 1.88 nm² by 25 Å, with a dipole correction. Its k-mesh is 2×2 shifted for structures and 2×2 shifted for energies, which are extrapolated from a Gaussian smearing of 0.2 eV. Each energy had a search for lower electronic states. rev-vdW-DF2's also tested for a magnet, and the other methods have spin only where it found one. Wavenumbers are with the slab held still, so by the reduced mass the stretch of a bond to one of its atoms is too low, by up to about half where that atom is much the lighter. Reactants and products are each at their lowest found, and apart, from runs that aren't among those timed here. Atoms count as bonded within 1.22 times the sum of their covalent radii plus 0.1 Å, and hollows of different stacking aren't told apart.", "search": "The learned potential PET-MAD began 32 scans, and refined the lowest, which it also tried at 24 other places. Another learned potential climbed from 32 copies of the lowest tops. DFT tried 4 of the lowest paths, and a lower one may exist. Moves between sites and conformers are taken to be faster than the step. One calculator jumped between all these structures, which is the likely cause of any warning on its trajectory's energy.", "known_errors": ["Against 15 barriers of small molecules on Ru, Rh, Ir and NiAl, derived from measurements (three are those of functionals that match molecular beams, one of them RPBE), the mean absolute error was 0.41 eV (46% of the mean size) in rev-vdW-DF2, 0.50 (55%) in r²SCAN+rVV10, 0.35 (39%) in optB88-vdW and 0.16 (18%) in RPBE. On average rev-vdW-DF2 put the 7 from the gas 0.56 eV (77%) too low, the 5 splittings on the surface 0.29 eV (31%) too low and the 3 recombinations 0.28 eV (22%) too high. In rev-vdW-DF2, 29 differences between them of over 0.2 eV (0.87 on average) were 58% off, and 86% had the right sign. So rev-vdW-DF2 missed our pass mark (0.2 eV and 25%, with differences under 50% off and 85% right in sign). RPBE met it. Trends between faces are barely tested. No measured case had a halogen, a precursor or a large ligand, or was on Mo or a silicide.", "In all 26 whole reactions that were checked against tabulated enthalpies (of metal halides, carbonyls and RuO₄), all four methods put the way from the gaseous precursor to the film too far uphill, by a mean 1.6 to 1.9 eV a molecule (47% to 57% of the mean size). Their spread doesn't show this error, and how it's shared among the steps is unknown.", "A random 162 steps were searched again on PET-MAD alone, about three times as hard and from another seed. In rev-vdW-DF2 its top was over 0.1 eV lower (about 14% of a typical barrier) in 24, and that much higher in 11. Only 10 of the lower ones were converged saddles that lead to the products, and those were at most 0.5 eV lower.", "As a test of the program alone, VASP made r²SCAN+rVV10 single points on the same structures for 1099 steps of smaller fragments without spin. Its barriers differed from our DFT code's by a mean 0.004 eV (0.6% of their mean size), and by at most 0.03."], "outcome": "The top is a saddle that was converged on DFT's forces, with a negative curvature along its mode. DFT relaxations from its two sides gave the structures before and after it. Those could stop at 0.05 eV/Å, so either may be a shelf and no true minimum.", "top_above_the_reactants_eV": {"rev-vdW-DF2": 0.57, "r²SCAN+rVV10": 0.71, "optB88-vdW": 0.54, "RPBE": 0.82, "range": "0.28 eV, 42% of their mean size (0.17 eV without RPBE)"}, "reaction_energy_eV": {"rev-vdW-DF2": 0.13, "r²SCAN+rVV10": 0.01, "optB88-vdW": 0.17, "RPBE": 0.71, "range": "0.70 eV, 275% of their mean size (0.16 eV without RPBE)", "signs": "too near zero to tell"}, "rates": {"about": "By transition-state theory, at kT/h over the highest in free energy of the top and the two sides, with no tunnelling, diffusion or count of equivalent paths. Where two fragments meet, a constant is per site, and is to be multiplied by both coverages. The adsorbate's atoms vibrate harmonically on a rigid slab, with imaginary modes and those under 50 cm⁻¹ raised to that, which understates the entropy of what is loosely bound.", "°C": [200, 300, 400], "forward": {"rev-vdW-DF2_zero_point_change_to_the_top_eV": -0.02, "rev-vdW-DF2_prefactor_over_the_top_at_300_°C_per_s": "6.0e+11", "log10_rate_constant_per_s": {"rev-vdW-DF2": [5.9, 6.9, 7.6], "r²SCAN+rVV10": [4.4, 5.7, 6.6], "optB88-vdW": [6.2, 7.2, 7.9], "RPBE": [3.2, 4.7, 5.7], "range": [3.0, 2.5, 2.2], "range_without_RPBE": [1.8, 1.5, 1.3]}}, "backward": {"rev-vdW-DF2_zero_point_change_to_the_top_eV": 0.0, "rev-vdW-DF2_prefactor_over_the_top_at_300_°C_per_s": "1.5e+12", "log10_rate_constant_per_s": {"rev-vdW-DF2": [7.5, 8.3, 8.9], "r²SCAN+rVV10": [4.8, 6.1, 7.0], "optB88-vdW": [8.3, 9.0, 9.5], "RPBE": [10.9, 11.2, 11.3], "range": [6.1, 5.1, 4.3], "range_without_RPBE": [3.5, 2.9, 2.5]}}}, "in_rev-vdW-DF2": {"apart": {"Al(iPr-amd)*": "Al to 3 Al and 1 Cu", "Al*": "Al to 5 Al and 1 Cu", "iPr-amd*": "C to 1 Al; N to 1 Al and 1 Cu; N to 1 Al"}, "along_the_path": {"before": {"eV_against_the_top_on_the_structures_mesh": -0.52, "parting_Al1–N7_Å": 1.93, "bonded": "Al to 5 Al and 1 Cu; N to 1 Al"}, "top": {"eV_against_the_top_on_the_structures_mesh": 0.0, "parting_Al1–N7_Å": 2.78, "bonded": "Al to 5 Al and 1 Cu; C to 1 Al; N to 1 Al (×2)"}, "after": {"eV_against_the_top_on_the_structures_mesh": -0.01, "parting_Al1–N7_Å": 3.15, "bonded": "Al to 5 Al and 1 Cu; C to 1 Al; N to 1 Al (×2)"}}, "at_the_top": {"bonds_to_the_slab_Å": {"Al1–Cu(s)": [2.47], "Al1–Al(s)": [2.69, 2.76, 2.78, 2.86, 2.89], "C6–Al(s)": [2.42], "N7–Al(s)": [2.03], "N18–Al(s)": [1.94]}, "own_bonds_Å": {"C2–C6": 1.5, "C6–N7": 1.35, "N7–C8": 1.47, "C8–C10": 1.53, "C8–C14": 1.53, "C6–N18": 1.34, "N18–C19": 1.46, "C19–C21": 1.53, "C19–C25": 1.53}, "bader_charge_e": -0.59, "bader_charges_e": {"Al1": 0.36, "C2": 0.02, "C6": 0.97, "N7": -1.36, "C8": 0.36, "C10": 0.02, "C14": 0.02, "N18": -1.36, "C19": 0.36, "C21": 0.02, "C25": 0.01}, "work_function_eV": {"clean": 4.58, "with_it": 3.83}, "d_band_centre_of_the_bonded_atoms_when_clean_eV": -3.3, "largest_move_of_a_slab_atom_Å": 0.77, "wavenumbers_cm-1": "22 46 53 70 86 92 116 122 132 140 153 159 187 211 218 229 239 245 250 278 311 354 389 408 423 461 576 583 677 767 793 858 896 898 915 923 923 986 1008 1064 1108 1112 1126 1130 1151 1205 1293 1308 1325 1333 1342 1345 1350 1364 1367 1397 1423 1427 1428 1434 1435 1442 1448 1449 1455 1463 1474 2823 2842 2933 2934 2937 2941 2964 3001 3001 3002 3003 3006 3007 3011 3017 3036 3081", "structure_Å": "Al1 0.00 0.00 0.73; C2 2.37 1.72 4.65; H3 2.82 2.67 4.94; H4 1.39 1.64 5.12; H5 3.01 0.92 5.03; C6 2.26 1.65 3.15; N7 1.14 1.86 2.44; C8 -0.05 2.61 2.88; H9 -0.60 2.79 1.93; C10 -1.00 1.83 3.79; H11 -1.96 2.36 3.86; H12 -1.20 0.83 3.37; H13 -0.61 1.70 4.81; C14 0.29 4.00 3.44; H15 0.97 4.53 2.76; H16 -0.63 4.59 3.55; H17 0.76 3.93 4.44; N18 3.28 1.39 2.32; C19 4.61 0.88 2.67; H20 5.13 0.83 1.69; C21 5.43 1.84 3.53; H22 5.39 2.86 3.12; H23 5.09 1.87 4.57; H24 6.48 1.52 3.53; C25 4.58 -0.55 3.22; H26 4.17 -0.60 4.24; H27 3.98 -1.20 2.57; H28 5.61 -0.95 3.26; Al(s) 0.49 0.16 -1.98; Al(s) -0.34 2.45 -0.76; Al(s) 0.05 -2.45 -0.74; Cu(s) 2.09 -0.92 -0.21; Al(s) -2.58 -0.15 0.01; Al(s) 2.21 1.69 0.73"}}, "notes": ["Whatever has over nine atoms other than H is in a wider cell than the rest. Each energy is taken against its own cell's clean slab."], "doubts": ["Some of these results are doubtful; see the notes after them."], "notes_on_the_results": {"doubts": ["On a rigid slab the saddle has no imaginary mode, so its lowest one is left out of the rates.", "The top moves an atom of the slab by 0.77 Å, so it doesn't simply lie on the face as that was cut."]}, "run_times": ["a search for a fragment's poses with the learned potential PET-MAD (124 atoms): 849 s on 16 vCPUs (AMD EPYC).", "a search for a step's saddles with the learned potential PET-MAD (124 atoms): 1,498 s on 16 vCPUs (Intel Xeon).", "rev-vdW-DF2 search for a saddle and its ends in our DFT code, with the learned potential PET-MAD choosing the steps, 2 runs (124 atoms): 707 to 3,560 s each on 16 vCPUs (AMD EPYC, Intel Xeon).", "rev-vdW-DF2 relaxation of a slab in our DFT code (96 atoms): 142 s on 16 vCPUs (Intel Xeon).", "rev-vdW-DF2 single point on a slab in our DFT code, with a search for lower electronic states, 3 runs (96 to 124 atoms): 40 to 263 s each on 16 vCPUs (Intel Xeon).", "r²SCAN+rVV10 single point on a slab in our DFT code, with a search for lower electronic states, 2 runs (96 to 124 atoms): 136 to 265 s each on 16 vCPUs (Intel Xeon).", "optB88-vdW single point on a slab in our DFT code, with a search for lower electronic states, 2 runs (96 to 124 atoms): 31 to 77 s each on 16 vCPUs (AMD EPYC, Intel Xeon).", "RPBE single point on a slab in our DFT code, with a search for lower electronic states, 2 runs (96 to 124 atoms): 27 to 45 s each on 16 vCPUs (AMD EPYC).", "searches for saddles and their ends with a learned potential, and not DFT (124 atoms): 40 s on one shared H100.", "rev-vdW-DF2 force constants of an adsorbate by finite differences in our DFT code, 5 runs (124 atoms): 823 to 2,675 s each on 16 vCPUs (AMD EPYC, Intel Xeon)."]}